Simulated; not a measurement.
{"formula": "NdPd2Si2", "space_group": "I4/mmm", "property": "electric field gradients and quadrupole couplings", "method": {"name": "r²SCAN", "program": "our DFT code", "known_error": "In our tests on 74 crystals, 83 quadrupole couplings of various elements lay typically 10% from the measured ones, and within 25% four times in five, though small ones can be far off."}, "notes": ["The gradients are for atoms at rest. Vzz is the tensor's principal value of largest size. A coupling is the size of eQVzz/h, for the isotope's tabulated quadrupole moment Q (Stone, IAEA, INDC(NDS)-0833, 2021).", "The gradient at Pd is what is left of large parts that cancel. In our repeats of gradients over 0.3 × 10²¹ V/m² that passed our other checks, our DFT code's and VASP's sizes differed by over a quarter at 3 of 36 sites of Pd and 12 of 55 of Pt.", "In our tests on five metals of lanthanides with 4f in the core, each relaxed in both codes, our DFT code's and VASP's gradients at atoms other than the lanthanide and Pt differed by up to a quarter, and small ones and their asymmetries by more.", "Any hyperfine field from the 4f moments of Nd is left out.", "The remaining notes are on the crystal's structure and ground state.", "Nd is calculated as trivalent, with its 4f electrons held in the core, so their moment and levels are left out. Its PAW file is pslibrary's, regenerated with an added f projector that was set by agreement with VASP."], "caution": "Some of these results are doubtful; see the notes after them.", "values": {"sites": {"Nd": {"Vzz_1e21_V_per_m2": null}, "Pd": {"Vzz_1e21_V_per_m2": 1.26, "asymmetry": 0.0, "Vzz_axis": "along c", "isotope": "105Pd", "quadrupole_coupling_size_MHz": 20.1, "highest_NQR_line_MHz": 6.04}, "Si": {"Vzz_1e21_V_per_m2": 1.33, "asymmetry": 0.0}}}, "structure": {"cell": {"a": 4.223, "c": 9.918}, "sites": [["Nd", "2a", 0, 0, 0], ["Pd", "4d", 0, 0.5, 0.25], ["Si", "4e", 0, 0, 0.38]], "relaxed_in": "r²SCAN", "starting_structure": "a calculated one from the Materials Project"}, "ground_state": {"method": "r²SCAN", "program": "our DFT code", "energy_above_hull_meV_per_atom": 0, "magnetic_order_without_4f_moments": "none"}, "notes_on_the_results": {"notes": ["In 10²¹ V/m², Vzz comes out as −0.49 (asymmetry 0.00) at Nd. That isn't given as a value, since the 4f electrons are frozen as a round shell, which leaves out their own gradient.", "By Löwdin's projections, Pd's d orbitals hold 9.28 electrons, and dxy + dx²−y² − (dxz + dyz)/2 − dz² is +0.01, with z along the axis of Vzz. These counts move charge from anions to cations, so they compare only between sites with like neighbours, and to about 0.03 electron. A positive imbalance makes Vzz more positive, but uneven p orbitals, which aren't counted, often outweigh it.", "At Si, a coarser mesh of k-points may change the gradient by up to a quarter, or by 0.04 × 10²¹ V/m² where it is small.", "The remaining notes are on the crystal's structure and ground state.", "Learned potentials relaxed some other structures of this formula and put them higher, and DFT didn't calculate them, so one may still be lower."]}, "run_times": {"this_property": ["Our DFT code, r²SCAN single point with electric field gradients, 2 runs (5 atoms): 13 s (2,025 k-points) and 23 s (4,500 k-points) on 4 vCPUs (AMD EPYC).", "Our DFT code, r²SCAN single point (5 atoms, 972 k-points): 10 s on 4 vCPUs (AMD EPYC).", "Together these used 3.1 vCPU-minutes."]}}